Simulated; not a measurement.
{"formula": "C17H15BrO3", "space_group": "P-1", "property": "refractive index and optical absorption", "method": {"name": "r²SCAN+rVV10 by independent particles, moved to HSE06's gap, without excitons, local fields, phonons or spin–orbit coupling", "program": "dft", "known_error": "In our tests on three crystals of molecules or rare-gas atoms the refractive index was 6 to 9% too high, partly because their relaxed cells are denser than the measured ones."}, "notes": ["Local fields, which are strong in a molecule or a molecular ion, would lower the index most along its bonds, and can halve the birefringence, though they hardly changed a carbonate's.", "The onsets rest on HSE06's gap, which is too narrow in such crystals, and leave out excitons, which lower a real edge and so take back much of that error, or reverse it. In our two tests, that gap lay 0.3 and 0.4 eV above the measured edge of absorption.", "Coordinates of k are in the reciprocal axes of the conventional cell."], "caution": "Some of these results are doubtful; see the notes after them.", "values": {"refractive_index_at_long_wavelengths": 1.89, "electronic_permittivity": 3.58, "refractive_index_at_589_nm": 2.07, "refractive_index_at_589_nm_by_polarisation": {"at 34° from c": 1.75, "at 45° from a": 1.95, "nearly perpendicular to the ac plane": 2.45}, "birefringence_at_long_wavelengths": 0.376, "birefringence_at_589_nm": 0.693, "abbe_number": null, "onset_of_direct_absorption_at_1_per_μm_eV": 2.57, "onset_above_band_gap_eV": 0.02, "onset_of_direct_absorption_at_10_per_μm_eV": 2.57, "direct_absorption_at_589_nm_per_μm": 0, "efficiency_of_an_ideal_solar_cell_0.5_μm_thick_by_direct_absorption_percent": 9.0}, "structure": {"cell": {"a": 7.678, "b": 9.597, "c": 9.907, "alpha": 73.7, "beta": 80.09, "gamma": 87.11}, "sites": [["C", "2i", 0.0232, 0.4324, 0.2157], ["C", "2i", 0.0229, 0.8538, 0.9107], ["C", "2i", 0.0511, 0.9351, 0.7679], ["C", "2i", 0.0971, 0.028, 0.2999], ["C", "2i", 0.145, 0.1902, 0.0164], ["C", "2i", 0.1597, 0.4951, 0.596], ["C", "2i", 0.1919, 0.2328, 0.6202], ["C", "2i", 0.1978, 0.6389, 0.5186], ["C", "2i", 0.2376, 0.3807, 0.5427], ["C", "2i", 0.2325, 0.9666, 0.6802], ["C", "2i", 0.2656, 0.0747, 0.2299], ["C", "2i", 0.289, 0.1555, 0.0878], ["C", "2i", 0.2826, 0.1135, 0.5997], ["C", "2i", 0.312, 0.6693, 0.3898], ["C", "2i", 0.3558, 0.4142, 0.4128], ["C", "2i", 0.3919, 0.5571, 0.3365], ["C", "2i", 0.4181, 0.5174, 0.8438], ["H", "2i", 0.079, 0.6333, 0.8006], ["H", "2i", 0.0777, 0.9639, 0.4105], ["H", "2i", 0.075, 0.2182, 0.702], ["H", "2i", 0.1103, 0.3628, 0.2827], ["H", "2i", 0.1, 0.4887, 0.1135], ["H", "2i", 0.1407, 0.727, 0.5597], ["H", "2i", 0.163, 0.2527, 0.9055], ["H", "2i", 0.342, 0.7805, 0.3285], ["H", "2i", 0.3274, 0.467, 0.9406], ["H", "2i", 0.3781, 0.0493, 0.2856], ["H", "2i", 0.3467, 0.5911, 0.7666], ["H", "2i", 0.4057, 0.1222, 0.5247], ["H", "2i", 0.4195, 0.1914, 0.0309], ["H", "2i", 0.4154, 0.3259, 0.373], ["H", "2i", 0.4825, 0.4198, 0.1315], ["O", "2i", 0.0531, 0.4559, 0.724], ["O", "2i", 0.3334, 0.8634, 0.6741], ["O", "2i", 0.5023, 0.5982, 0.2089], ["Br", "2i", 0.2144, 0.7988, 0.0139]], "relaxed_in": "r²SCAN+rVV10", "starting_structure": "a measured one from the Crystallography Open Database"}, "ground_state": {"method": "r²SCAN+rVV10", "program": "dft", "energy_above_hull_meV_per_atom": 243, "magnetic_order": "none"}, "notes_on_the_results": {"notes": ["Every transition is moved up by 0.70 eV, which makes the least direct gap 2.57 eV, as in HSE06. The band gap in HSE06 is 2.55 eV, and without phonons nothing is absorbed between the two.", "The transition across r²SCAN+rVV10's least direct gap, at the zone-boundary point k = (0.5, 0.5, 0.5), is weak: its Kane energy 2|p|²/m is 0.48 eV, as a mean over polarisations. The first transition at that point whose mean Kane energy is 1 eV or more lies 2.85 eV higher. But absorption is strong just above that gap, so the transition across the least direct gap doesn't describe the edge.", "Some polarisation reaches 1 per μm at 2.57 eV, but from 3.16 to 3.59 eV none does, and only at 3.74 eV do they all. The first polarisation lies at 14° from b and the last at 34° from c, 86° apart. In between, the strongest absorption falls back to 0.00 per μm, at 3.26 eV.", "Up to 10 eV, the mean ε₂, smoothed by 0.1 eV, has peaks of 2.9 at 2.7 eV, 3.1 at 3.9 eV and 4.5 at 5.6 eV.", "The mean index rises by 0.7584 from 656 to 486 nm, for an Abbe number of 1.4, which doesn't count, since the crystal absorbs at or near those wavelengths.", "Sunlight (AM1.5G) offers 5.6 mA/cm² above the band gap of 2.55 eV, of which a film 500 nm thick on a mirror, with no reflection at its front, absorbs 4.4. With only the radiative loss of a perfect absorber with that gap, a film's efficiency would be 9.0%.", "A weaker band lies below the main absorption, and the onset at 1 per μm may be either's.", "The remaining notes are on the crystal's structure and ground state.", "In our tests on crystals of molecules, so narrow a gap in r²SCAN+rVV10 was typically 25 to 40% narrower than HSE06's, which may itself be too narrow."]}, "run_times": {"this_property": ["HSE06 single point with band energies (72 atoms, 18 k-points, bands at 6 k-points): 43 s on 32 vCPUs (Intel Xeon).", "r²SCAN+rVV10 single point with independent-particle optics (72 atoms, 30 k-points, 278 bands, k·p interpolation between the k-points): 64 s on 16 vCPUs (Intel Xeon).", "r²SCAN+rVV10 single point with independent-particle optics (72 atoms, 30 k-points, 1 k-point for the optics, 93 empty bands): 46 s on 16 vCPUs (Intel Xeon).", "Together these used 52 vCPU-minutes."]}}